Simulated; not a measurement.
{"reaction": "AsMe2(OEt) → AsMe2 + OEt", "what": "Loss of OEt from ethoxydimethylarsine as a radical, in the gas", "ligands": {"Me": "methyl", "OEt": "ethoxo"}, "about": "Each species is calculated as one uncharged molecule in vacuum, in its lowest form found, whatever its form in a real solid, liquid or vapour. Molecules are chosen to fill series, and some have never been made.", "series": ["Loss of OEt from MMe2(OEt) as a radical, in the gas", "Loss of X from AsMe2X as a radical, in the gas", "Loss of OEt from As(OEt)Z2 as a radical, in the gas"], "method": {"program": "The DFT code, in Gaussian basis sets, with all electrons and scalar relativity (X2C).", "structures": "Shapes, conformers and spins were searched with the learned potential OrbMol-v2. The lowest few of each spin were then relaxed in PBE0-D3(BJ), which also gave the harmonic vibrations. That used x2c-TZVPPall on C and H, and the energies' basis on other atoms.", "energies": "Single points on those structures, each with a search for lower electronic states, in x2c-TZVPPall (quadruple zeta from K on) with added diffuse functions, and with no counterpoise correction. Open shells are unrestricted, and so is a singlet where that lowers it. Each species has the spin that is lowest in ωB97M-V, which is the main method. ωB97M(2) is a double hybrid.", "CCSD(T)": "On restricted Hartree–Fock orbitals, in x2c-TZVPPall, plus MP2's change on going to x2c-QZVPPall with added diffuse functions. Hf to Hg instead have cc-pwCVTZ-PP and cc-pwCVQZ-PP, with core potentials. The valence is correlated, with any shells just under it, and the rest is frozen. It isn't extrapolated to a complete basis.", "thermal_terms": "An ideal gas at 1 bar, of rigid rotors with PBE0-D3(BJ)'s unscaled harmonic vibrations. The entropy of modes under about 100 cm⁻¹ is damped by Grimme's formula. Only one conformer counts, so entropies and free energies of floppy molecules are rough. All the methods share these terms, and the spin–orbit shift.", "charges_and_bond_orders": "Intrinsic charges and spin populations come from the DFT code's own form of intrinsic atomic orbitals, and bond orders are Wiberg–Mayer indices in similar orbitals.", "spin_orbit_coupling": "Only degenerate radicals' first-order lowering is counted, from their PBE0 orbitals, or for a free atom from the DFT code's built-in PBE atom."}, "check_against_measurements": "This reaction counts as unchecked, as the check had too few cases like it. On 36 measured main-group bond enthalpies (nearly all to H, halogens or alkyls, and none of them to Ga or In), ωB97M-V is off by a mean of 10 kJ/mol (3.1%), and passes the marks that were set beforehand.", "check_of_the_search": "Of 139 random reactions that were searched again, with 2.5 times the effort and other random starts, 0 of 263 species and 2 of 32 saddles came out over 4 kJ/mol lower. The largest fall in a barrier was 41 kJ/mol (13%). The reaction enthalpies moved by a mean of 0.1 kJ/mol (0.04%). That leaves out 1 whose repeat hadn't ended.", "products_less_reactants": {"enthalpy_at_298_K_kJ_per_mol": {"ωB97M-V": 293.9, "PBE0-D3(BJ)": 281.1, "r²SCAN-D4": 276.4, "ωB97M(2)": 307.6, "CCSD(T)": 304.5}, "agreement": "The 5 values agree on its sign. They span 31 kJ/mol, or 11% of ωB97M-V's.", "its_parts_kJ_per_mol": {"ωB97M-V electronic energy": 309.5, "spin–orbit shift": 0.0, "PBE0-D3(BJ) zero-point energy": -18.7, "heating to 298 K": 3.1}, "PBE0-D3(BJ)_entropy_at_298_K_J_per_mol_K": 187, "ωB97M-V_Gibbs_energy_at_1_bar_kJ_per_mol": {"298 K": 238, "500 K": 199, "700 K": 160}, "D3(BJ)_dispersion's_part_of_PBE0's_value_kJ_per_mol": 11.2}, "the_broken_bond_in_PBE0-D3(BJ)": {"ligand": "OEt", "distances_Å": {"As–O": 1.807}, "bond_order": 0.8, "relaxed_force_constant_N_per_m": 324, "ligand's_intrinsic_charge_e": -0.42, "ligand's_Bader_charge_e": -0.61, "electronic_energy_to_part_the_unrelaxed_fragments_kJ_per_mol": 303, "their_relaxation_afterwards_kJ_per_mol": {"the rest": -1, "the ligand": -6}}, "ceilings_on_the_rate": {"method": "A rough ceiling, as no path was searched: the equilibrium constant, times the rate at which the two products would rejoin if every collision of hard spheres 5 Å across did so, and at most kT/h. A barrier to rejoining, a change of spin or the need to line up makes the real rate lower, perhaps by powers of ten. It's the forward rate alone, in the high-pressure limit, so a small molecule at a reactor's pressure can be far slower, and a surface far faster. The rates aren't checked against measurements, and an error of 10 kJ/mol changes one 8-fold at 300 °C. The methods share their entropies, whose error can be tenfold too, and isn't in the spread.", "200 °C": {"log10_of_the_rate_per_s": {"ωB97M-V": -12.7, "PBE0-D3(BJ)": -11.3, "r²SCAN-D4": -10.8, "ωB97M(2)": -14.2, "CCSD(T)": -13.9}, "spread_across_methods_in_powers_of_ten": 3.4, "in_ωB97M-V": {"set_by": "the products' parting", "ΔH_kJ_per_mol": 293, "log10_of_the_prefactor_of_exp(−ΔH/RT)_per_s": 19.6}}, "300 °C": {"log10_of_the_rate_per_s": {"ωB97M-V": -7.1, "PBE0-D3(BJ)": -5.9, "r²SCAN-D4": -5.5, "ωB97M(2)": -8.3, "CCSD(T)": -8.0}, "spread_across_methods_in_powers_of_ten": 2.8, "in_ωB97M-V": {"set_by": "the products' parting", "ΔH_kJ_per_mol": 292, "log10_of_the_prefactor_of_exp(−ΔH/RT)_per_s": 19.6}}, "400 °C": {"log10_of_the_rate_per_s": {"ωB97M-V": -3.1, "PBE0-D3(BJ)": -2.1, "r²SCAN-D4": -1.7, "ωB97M(2)": -4.2, "CCSD(T)": -3.9}, "spread_across_methods_in_powers_of_ten": 2.4, "in_ωB97M-V": {"set_by": "the products' parting", "ΔH_kJ_per_mol": 291, "log10_of_the_prefactor_of_exp(−ΔH/RT)_per_s": 19.5}}}, "species": [{"species": "AsMe2(OEt)", "name": "ethoxydimethylarsine", "formula": "C4H11AsO", "spin": "singlet", "starts_relaxed": {"by the learned potential": 32, "by DFT, until clearly higher": 3}, "in_PBE0-D3(BJ)": {"bonds_to_the_centre": [{"ligand": "Me", "count": 2, "distances_Å": {"As–C": 1.957}, "bond_order": 0.96, "relaxed_force_constant_N_per_m": 242, "ligand's_intrinsic_charge_e": -0.19}, {"ligand": "OEt", "count": 1, "distances_Å": {"As–O": 1.807}, "bond_order": 0.8, "relaxed_force_constant_N_per_m": 324, "ligand's_intrinsic_charge_e": -0.42}], "angles_degrees": {"C–As–C": [96], "C–As–O": [94, 98]}, "centre's_charge_e": {"intrinsic": 0.79, "Bader": 1.19}, "dipole_moment_D": 0.67, "highest_filled_level_eV": -6.73, "orbital_gap_eV": 6.59, "zero_point_energy_kJ_per_mol": 378.5, "entropy_at_298_K_J_per_mol_K": 401, "strongest_harmonic_infrared_bands_[cm⁻¹,km/mol]": [[600, 75], [1096, 49], [1135, 149], [3001, 63], [3116, 47]], "atoms_Å": "As 0.000 0.000 0.000; C 0.630 -1.826 -0.311; H 1.524 -1.807 -0.932; H -0.151 -2.401 -0.809; H 0.874 -2.288 0.647; C -1.659 -0.501 0.891; H -1.425 -0.988 1.839; H -2.251 0.392 1.084; H -2.220 -1.184 0.254; C 1.086 0.690 -3.111; C -0.174 1.213 -2.455; O -0.784 0.263 -1.606; H 0.880 -0.236 -3.652; H 1.861 0.488 -2.367; H 1.486 1.422 -3.816; H 0.046 2.139 -1.907; H -0.920 1.459 -3.217"}}, {"species": "AsMe2", "name": "dimethylarsenic", "formula": "C2H6As", "spin": "doublet", "⟨S²⟩_in_ωB97M-V": 0.753, "starts_relaxed": {"by the learned potential": 16, "by DFT, until clearly higher": 1}, "in_PBE0-D3(BJ)": {"bonds_to_the_centre": [{"ligand": "Me", "count": 2, "distances_Å": {"As–C": 1.963}, "bond_order": 1.01, "relaxed_force_constant_N_per_m": 243, "ligand's_intrinsic_charge_e": -0.17}], "angles_degrees": {"C–As–C": [96]}, "centre's_charge_e": {"intrinsic": 0.34, "Bader": 0.58}, "centre's_intrinsic_spin_population": 0.99, "dipole_moment_D": 1.13, "highest_filled_level_eV": -5.79, "orbital_gap_eV": 3.56, "zero_point_energy_kJ_per_mol": 190.6, "entropy_at_298_K_J_per_mol_K": 309, "strongest_harmonic_infrared_bands_[cm⁻¹,km/mol]": [[589, 31], [912, 22], [1459, 19], [3046, 22], [3156, 14]], "atoms_Å": "As 0.000 0.000 0.000; C 1.621 -0.310 -1.063; H 2.457 0.257 -0.650; H 1.878 -1.371 -1.050; H 1.450 0.003 -2.092; C 0.733 -0.680 1.690; H -0.020 -0.608 2.472; H 1.035 -1.723 1.577; H 1.607 -0.094 1.979"}}, {"species": "OEt", "name": "ethoxyl radical", "formula": "C2H5O", "smiles": "CC[O]", "spin": "doublet", "⟨S²⟩_in_ωB97M-V": 0.754}], "run_times": ["search over shapes, conformers and spins, with the learned potential OrbMol-v2, 3 runs (8 to 17 atoms): 18 to 129 s each on 4 vCPUs (AMD EPYC, Intel Xeon).", "PBE0-D3(BJ) relaxations and vibrations, in the DFT code (17 atoms): 170 s on 8 vCPUs (AMD EPYC).", "single points in four functionals, with PBE0's charges and bond orders, in the DFT code (17 atoms): 86 s on 8 vCPUs (AMD EPYC).", "PBE0-D3(BJ) relaxations and vibrations, in the DFT code, 2 runs (8 to 9 atoms): 40 to 45 s each on 4 vCPUs (AMD EPYC).", "single points in four functionals, with PBE0's charges and bond orders, in the DFT code, 2 runs (8 to 9 atoms): 31 to 40 s each on 4 vCPUs (AMD EPYC).", "CCSD(T) in a triple-zeta basis, and MP2 in a quadruple-zeta one, in the DFT code (17 atoms): 208 s on 16 vCPUs (AMD EPYC).", "CCSD(T) in a triple-zeta basis, and MP2 in a quadruple-zeta one, in the DFT code, 2 runs (8 to 9 atoms): 27 to 69 s each on 8 vCPUs (AMD EPYC).", "PBE0-D3(BJ) single points of the two unrelaxed fragments, in the DFT code (8 atoms): 10 s on 4 vCPUs (AMD EPYC)."]}